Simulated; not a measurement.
{"material": "amorphous Ge₂₀Te₈₀", "family": "selector and phase-change alloys", "design": {"base": "Te", "second": "Ge", "second_percent": 20, "third": null, "third_percent": 0, "fourth": null, "fourth_percent": 0}, "nominal_atomic_percent": {"Ge": 20.0, "Te": 80.0}, "method": "One cell of this glass, which learned potentials quenched from the melt and DFT then relaxed. One cell's values scatter about the glass's. The melts were cooled under a load, which was chosen to bring six trial glasses near their measured densities. So fast a quench leaves more disorder than a real glass has, and the composition may really crystallise or unmix. VASP then calculated the cells in r²SCAN+rVV10 at one k-point, without spin. A cell counts as relaxed if no force is over 0.15 eV/Å. A learned potential proposes how the ions follow a strain or a field, and directions in which it slides are pinned. That can leave one cell's modulus a fifth too high. The moduli are Voigt's averages, an upper bound. Neighbours are counted within 0.4 Å of the sum of their covalent radii but not across four-membered rings, and their means are over the atoms. The mean bond length averages each kind of bond's median. The formation energy is from the elements' crystals and molecules, whose runs had their own cutoff and k-meshes, with no correction. The electrons' responses are plain r²SCAN's. The spectrum is of independent electrons on a finer mesh, with the empty bands raised by HSE06's shift. Tauc's line is fitted where α is 100,000 to 400,000 per cm. The index is at 1550 nm, from that spectrum alone. The index leaves out the defects' absorption, below the Tauc gap or under 0.25 eV in r²SCAN. A nearly gapless cell's index can be a fifth from the others'.", "check_against_measurements": {"summary": "Against measurements on chalcogenide films and glasses, this method's mean error, and its root-mean-square error in a change, were: density 3% low and 4% (32 cases, and 1 with no value); Young's modulus 14% low and 20% (32 cases); index 7% high and 11% (18 cases); dielectric constant κ 4% high and 24% (8 cases, and 2 with no value); Tauc gap 22% low and 29% (27 cases). Over amorphous materials of all sorts, they were 1% high and 2% for 50 bond lengths, and 1% high and 13% for 53 coordination numbers. Between like materials the Tauc gap did no better than predicting no change. There were too few cases to judge dielectric constant κ. No formation energy or thermal conductivity was compared.", "properties": {"density": {"bar": "met", "least_change_taken_as_resolved": "10%"}, "Young's modulus": {"bar": "missed, with an error in a change of 20%, against a bar of 13% and 44% for predicting no change", "least_change_taken_as_resolved": "22%"}, "refractive index": {"bar": "missed, with an error in a change of 11%, against a bar of 3.5% and 22% for predicting no change", "least_change_taken_as_resolved": "13%"}, "mean bond length": {"bar": "missed, with an error in a change of 2.7% among films, against a bar of 2% and 22% for predicting no change", "least_change_taken_as_resolved": "4%"}, "mean coordination number": {"bar": "missed, with an error in a change of 13% (15% among films), against a bar of 10% and 69% for predicting no change", "least_change_taken_as_resolved": "17%"}}, "failed": {"Tauc gap, between like materials": "an error in a change of 29%, against a bar of 9% and 24% for predicting no change"}}, "atoms_in_the_cell": {"Ge": 20, "Te": 80}, "density_g_per_cm3": 5.411, "youngs_modulus_gpa": 17.087, "mean_coordination": 2.44, "mean_bond_length_angstrom": 2.705, "formation_energy_ev_per_atom": 0.072, "refractive_index": 4.026, "tauc_gap_ev": 0.746, "bulk_modulus_gpa": 15.472, "shear_modulus_gpa": 6.492, "hse06_gap_between_levels_at_gamma_ev": 0.465, "failures": ["It gave no response to a field. Its gap in r²SCAN is under 0.25 eV, which is too narrow for a finite field."], "structure_from_the_learned_potential": {"cubic_cell_side_angstrom": 15.087, "positions_angstrom": {"Ge": [[4.822, 2.97, 11.028], [11.703, 8.754, 14.504], [13.957, 1.837, 6.363], [14.395, 2.947, 13.154], [5.59, 14.538, 3.235], [1.374, 14.555, 12.947], [12.474, 1.162, 1.812], [6.135, 3.339, 2.502], [2.597, 6.312, 9.873], [5.979, 3.712, 7.44], [11.251, 4.594, 5.694], [11.328, 0.084, 13.017], [7.473, 4.049, 4.526], [4.577, 9.559, 11.264], [6.323, 6.261, 11.323], [14.173, 11.495, 6.86], [14.378, 6.549, 13.18], [9.201, 15.074, 1.521], [7.97, 9.412, 13.078], [14.797, 5.808, 6.989]], "Te": [[4.556, 10.939, 3.582], [11.182, 10.371, 2.568], [11.348, 2.538, 9.629], [0.531, 1.303, 4.425], [13.18, 8.719, 12.373], [9.597, 7.635, 6.086], [4.005, 11.48, 8.903], [7.51, 3.518, 13.739], [13.42, 5.732, 4.79], [13.835, 7.734, 8.475], [1.737, 7.281, 13.966], [9.54, 7.206, 14.601], [12.618, 13.447, 11.413], [1.861, 9.75, 8.417], [10.854, 11.309, 11.731], [3.309, 1.401, 9.58], [4.507, 0.929, 5.042], [10.255, 6.087, 12.081], [8.106, 12.941, 7.841], [8.919, 14.276, 13.549], [4.325, 13.569, 6.623], [6.631, 0.965, 1.343], [3.673, 13.124, 2.156], [14.659, 4.94, 11.214], [13.888, 14.992, 8.085], [1.661, 0.475, 0.272], [5.993, 14.506, 8.726], [1.763, 8.524, 11.332], [1.358, 8.017, 4.213], [0.985, 12.528, 5.373], [9.848, 9.682, 8.061], [6.74, 11.498, 11.507], [5.438, 1.525, 13.104], [5.259, 9.392, 1.328], [12.0, 12.968, 6.755], [2.549, 11.108, 14.49], [14.844, 3.512, 8.162], [11.047, 11.262, 14.642], [11.125, 2.636, 12.386], [3.674, 14.374, 11.77], [7.476, 10.983, 0.468], [0.751, 9.373, 0.682], [0.348, 12.164, 13.038], [10.294, 11.004, 5.539], [3.555, 3.087, 2.971], [3.618, 7.13, 2.846], [12.91, 7.739, 1.518], [2.578, 5.04, 1.218], [5.075, 7.608, 9.296], [2.158, 6.389, 6.33], [14.813, 10.904, 3.226], [10.133, 5.528, 7.853], [3.403, 3.405, 7.522], [1.998, 2.873, 13.998], [13.201, 5.309, 0.042], [13.611, 9.072, 6.007], [1.562, 14.531, 7.444], [14.89, 11.394, 9.354], [3.67, 5.066, 12.048], [13.388, 0.256, 14.639], [14.21, 12.946, 1.41], [14.884, 0.902, 11.413], [9.23, 14.911, 4.279], [6.545, 5.135, 0.649], [7.989, 0.574, 11.225], [9.642, 5.359, 3.738], [7.048, 3.791, 9.85], [5.597, 8.112, 13.393], [10.314, 2.403, 1.196], [8.897, 8.9, 2.28], [12.223, 14.016, 3.128], [6.95, 10.371, 8.245], [6.081, 5.782, 5.891], [9.88, 0.154, 9.223], [14.314, 2.833, 2.561], [11.433, 2.015, 5.804], [7.776, 2.131, 6.289], [7.391, 12.826, 3.986], [5.772, 12.619, 13.858], [8.643, 7.707, 10.593]]}}, "structure_relaxed_by_dft": {"cubic_cell_side_angstrom": 15.295, "positions_angstrom": {"Ge": [[4.979, 3.137, 11.106], [11.823, 8.601, 14.722], [14.121, 1.946, 6.47], [14.89, 2.699, 13.211], [5.477, 14.686, 3.111], [1.816, 14.548, 13.28], [12.457, 1.27, 1.798], [6.016, 3.548, 2.605], [2.007, 6.098, 10.364], [5.915, 3.689, 7.404], [11.504, 4.73, 5.753], [11.642, 0.134, 13.075], [7.569, 4.093, 4.516], [5.186, 9.882, 10.904], [6.473, 6.578, 11.123], [14.151, 11.709, 7.285], [14.471, 6.324, 13.565], [9.132, 0.047, 1.491], [8.282, 9.482, 12.908], [14.959, 6.045, 7.061]], "Te": [[4.732, 11.16, 3.253], [12.062, 10.085, 2.901], [11.519, 2.594, 9.517], [0.248, 1.175, 4.439], [13.419, 8.551, 12.679], [9.6, 7.666, 5.255], [3.365, 11.579, 10.176], [7.491, 3.862, 14.174], [13.725, 5.826, 4.788], [13.9, 7.845, 8.664], [1.538, 6.947, 14.463], [9.54, 7.179, 14.472], [12.9, 13.464, 11.786], [1.505, 9.697, 9.118], [11.054, 11.401, 12.247], [3.425, 1.58, 9.694], [3.876, 0.192, 5.057], [10.175, 6.1, 12.032], [8.335, 13.481, 7.789], [9.183, 14.649, 13.59], [4.453, 13.567, 6.956], [6.515, 1.185, 1.438], [3.931, 13.219, 1.554], [14.964, 4.902, 11.399], [14.168, 0.234, 8.461], [1.959, 0.506, 0.303], [6.13, 14.892, 8.763], [1.691, 8.319, 11.891], [1.344, 8.295, 4.428], [0.914, 12.674, 5.931], [10.0, 9.908, 7.477], [7.163, 11.652, 11.22], [5.688, 1.736, 13.243], [5.793, 9.444, 1.354], [12.178, 13.451, 7.039], [2.616, 10.73, 14.919], [14.948, 3.731, 8.201], [11.489, 11.169, 15.048], [11.922, 2.649, 12.265], [4.102, 14.581, 12.035], [7.822, 10.991, 0.23], [0.512, 9.429, 0.968], [0.737, 12.185, 13.445], [10.499, 11.8, 5.518], [3.613, 3.202, 3.656], [3.439, 7.294, 2.942], [12.864, 7.609, 1.619], [2.396, 4.988, 1.889], [5.176, 7.988, 9.132], [2.109, 6.868, 6.666], [0.069, 11.334, 3.08], [10.335, 5.801, 7.717], [3.328, 3.585, 7.727], [2.258, 2.845, 14.179], [13.016, 4.928, 15.135], [13.36, 9.347, 6.367], [1.462, 14.575, 7.939], [14.736, 11.459, 9.823], [3.85, 5.228, 12.159], [13.578, 0.489, 14.856], [14.394, 13.314, 1.387], [0.173, 0.504, 11.662], [9.263, 15.245, 4.217], [5.802, 5.196, 0.558], [8.219, 0.846, 11.386], [9.865, 5.264, 3.634], [7.133, 3.85, 9.752], [5.686, 8.507, 13.13], [10.274, 2.471, 1.152], [9.329, 9.425, 2.987], [12.156, 14.208, 2.934], [7.359, 10.797, 7.955], [6.376, 5.848, 6.022], [10.128, 0.122, 9.401], [14.428, 2.84, 2.58], [11.596, 2.124, 5.858], [7.398, 1.969, 6.05], [7.413, 13.137, 3.905], [6.114, 12.526, 13.743], [8.863, 8.003, 10.46]]}}, "run_times": ["melt and quench on a learned NEP in LAMMPS, and an anneal on PET-MAD-S 1.6, 6 runs (100 atoms): 1,069 to 1,105 s each on 4 vCPUs (AMD EPYC).", "r²SCAN+rVV10 relaxation in VASP, 6 runs (100 atoms): 1,199 to 2,163 s each on 16 vCPUs (AMD EPYC, Intel Xeon).", "r²SCAN response to a field in VASP, with no result, 3 runs: 84 to 145 s each on 16 vCPUs (Intel Xeon).", "r²SCAN+rVV10 elastic constants in VASP, 6 runs (100 atoms): 1,219 to 1,689 s each on 16 vCPUs (AMD EPYC, Intel Xeon).", "HSE06 levels in VASP, 4 runs (100 atoms): 248 to 299 s each on 16 vCPUs (AMD EPYC, Intel Xeon).", "r²SCAN optical spectrum in VASP, 4 runs (100 atoms): 468 to 819 s each on 16 vCPUs (AMD EPYC, Intel Xeon).", "r²SCAN response to a field in VASP (100 atoms): 2,135 s on 16 vCPUs (Intel Xeon).", "r²SCAN+rVV10 force constants in VASP (100 atoms): 508 s on 16 vCPUs (Intel Xeon)."]}